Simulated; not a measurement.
{"formula": "Sr2CoO4", "space_group": "P2_1/c", "property": "effective masses", "method": {"name": "r²SCAN+U without spin–orbit coupling or phonons, as the bare bands' conductivity masses, averaged over each edge's carriers at 300 K", "program": "The DFT code and BoltzTraP2 26.3.1"}, "notes": ["A carrier's mass is the harmonic mean over directions.", "The distance to the next band is the least at one k-point, among the states within 0.1 eV of the edge.", "The masses are averaged over magnetic domains.", "The moments are held in their order, which a real crystal may have lost at 300 K. Another order, even of nearly the same energy, can halve or double a heavy mass.", "Values are capped at 50 mₑ. A heavier mass is only rough, and the interpolation's noise can make it far too light.", "These masses can depend strongly on the U, and with the same U two codes differed by a quarter in one of our tests. Real carriers in such a crystal may hop as small polarons, which are left out.", "The remaining notes are on the crystal's structure and ground state.", "In our tests on oxides, the gap in r²SCAN with a U missed measured ones by 0.5 eV on average, and was about as often too wide as too narrow.", "r²SCAN+U can choose the wrong magnetic order, or give one to a crystal that really has none."], "caution": "Some of these results are doubtful; see the notes after them.", "values": {"electron_mass_mₑ": "over 50", "electron_masses_by_direction_mₑ": {"along b": "over 50", "at 18° from [101]": "over 50", "at 19° from [10−1]": "over 50"}, "electron_density_of_states_mass_mₑ": 18, "effective_density_of_conduction_states_at_300_K_per_cm3": 1.9e+21, "distance_to_the_next_conduction_band_of_its_spin_eV": 0.0, "hole_mass_mₑ": 22, "hole_masses_by_direction_mₑ": {"at 3° from c": 15, "along b": 25, "at 3° from the normal to the bc plane": 32}, "hole_density_of_states_mass_mₑ": 12, "effective_density_of_valence_states_at_300_K_per_cm3": 1e+21, "distance_to_the_next_valence_band_of_its_spin_eV": 0.0}, "structure": {"cell": {"a": 5.854, "b": 7.226, "c": 11.05, "beta": 116.76}, "sites": [["Sr", "4e", 0.0202, 0.0016, 0.3041], ["Sr", "4e", 0.3008, 0.648, 0.5716], ["Co", "4e", 0.3475, 0.2187, 0.5828], ["O", "4e", 0.1378, 0.1635, 0.1371], ["O", "4e", 0.2667, 0.171, 0.9216], ["O", "4e", 0.271, 0.5185, 0.0626], ["O", "4e", 0.321, 0.7469, 0.305]], "relaxed_in": "r²SCAN+U (U = 2.3 eV on Co)", "starting_structure": "a guess, made by putting other elements into another crystal's structure, and relaxing or resizing it with learned potentials"}, "ground_state": {"method": "r²SCAN+U", "program": "dft", "energy_above_hull_meV_per_atom": 0, "magnetic_order": "antiferromagnetic"}, "notes_on_the_results": {"notes": ["Electrons: 54 mₑ along b, 56 at 18° from [101] and 97 at 19° from [10−1], with a harmonic mean of 64. Their density-of-states mass, with all bands and valleys, is 18.0 mₑ. At the edge's own wavevector, the next band of its spin lies 0.06 eV higher. Among the states within 0.1 eV of the edge, that vertical distance falls to zero.", "The magnetic cell is twice as large as the crystal's primitive cell. That folds the bands, so the next band can be the same one, brought from another wavevector.", "A check of the slopes at some points suggests that the interpolation makes the holes about 9% too heavy."], "on_the_method": {"known_error": "We have no test on magnets or on bands as narrow as its electrons' and holes', whose masses depend strongly on the functional and the U, and whose real carriers often hop as small polarons."}}, "run_times": {"this_property": ["r²SCAN+U single point with band energies, 7 runs (56 atoms, 48 k-points, spin-polarised): from 94 s (bands at 2 k-points) to 12 min (bands at 160 k-points) on 16 vCPUs, summing to 42 min.", "BoltzTraP2, band interpolation and Boltzmann transport (56 atoms, 48 bands, 167 irreducible k-points): 7 s on 4 vCPUs (Intel Xeon).", "Together these used 11 vCPU-hours."]}}